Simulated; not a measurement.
{"formula": "Rb3FeSe4", "space_group": "C2", "property": "magnetic ground state among collinear orders", "method": {"name": "r²SCAN+rVV10", "program": "dft", "known_error": "On insulators without a U in our tests, it told rightly whether a magnet has a net moment or is an antiferromagnet in 124 of 135, missed measured ordered moments by 0.4 μB on average, and gave an order to 9 of 22 that really have none. Its competing phases and elements may have used any of our builds. Put on one zero, their energies agreed within 0.13 meV per atom in nine of ten, but about one magnetic run in fifty ended in another state."}, "notes": ["The moments are spins alone, and a site's is that within a sphere whose radius is about 0.4 of its atom's shortest bond.", "A label such as Se1 counts that element's sites, in the structure's order.", "Without a U, the gap in r²SCAN+rVV10 of a compound with moments on an open d shell can be several times too narrow."], "caution": "Some of these results are doubtful; see the notes after them.", "values": {"magnetic_order": "antiferromagnetic", "kind_of_order_is_decided_in_this_method": true, "net_moment_μB_per_formula_unit": 0.0, "site_moments_μB": {"Fe": [3.51, -3.51], "Se1": [0.07, -0.07], "Se2": [0.15, -0.15]}, "list_of_orders": [{"order": "the ground state's order (spins opposed in all of the Fe–Fe pairs at 5.64 Å, none at 6.81 Å and all at 7.79 Å)", "energy_meV_per_magnetic_atom": -41}, {"order": "spins opposed in all of the Fe–Fe pairs at 5.64 Å, all at 6.81 Å and half at 7.79 Å", "energy_meV_per_magnetic_atom": -35}, {"order": "spins opposed in all of the Fe–Fe pairs at 5.64 Å, none at 6.81 Å and none at 7.79 Å", "energy_meV_per_magnetic_atom": -28}, {"order": "spins opposed in none of the Fe–Fe pairs at 5.64 Å, none at 6.81 Å and all at 7.79 Å", "energy_meV_per_magnetic_atom": -15.5}, {"order": "parallel spins", "energy_meV_per_magnetic_atom": 0}]}, "structure": {"cell": {"a": 14.009, "b": 6.813, "c": 5.639, "beta": 103.04}, "sites": [["Rb", "2a", 0, 0, 0], ["Rb", "4c", 0.2068, 0.3272, 0.7566], ["Fe", "2b", 0, 0.6764, 0.5], ["Se", "4c", 0.0598, 0.4859, 0.1882], ["Se", "4c", 0.1464, 0.8405, 0.6529]], "relaxed_in": "r²SCAN+rVV10", "starting_structure": "a calculated one from the Alexandria database"}, "ground_state": {"method": "r²SCAN+rVV10", "program": "dft", "energy_above_hull_meV_per_atom": 65}, "notes_on_the_results": {"notes": ["By their coarse meshes of k-points, the list's energies can be several meV off.", "The crystal's relaxation began in space group Imm2 with 8 atoms in the primitive cell, and didn't keep that symmetry.", "Spins are opposed in all of the Fe–Fe pairs at 5.64 Å and in none at 6.81 Å.", "This is the lowest state found from 17 collinear starts. The list's distances and energies, per Fe, are from rougher runs with fewer k-points, on one structure close to the final one. With the two compared states relaxed and with the full k-points, this state lies 39 meV per Fe below parallel spins. The list leaves out further states.", "Parallel spins end 410 meV per Fe lower from a later start than from their first one, which may come from another structure, other moments or another filling of the orbitals."]}}